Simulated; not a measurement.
{"film": "amorphous In–Ga–Zn oxide (In:Ga:Zn = 5:1:6)", "defect": "one added H", "method": "Plane-wave PAW DFT in VASP 6.6.1, with the potentials In_d, Ga_d_GW, Zn, O and H, at 450 eV, in a periodic amorphous cell of about 72 metal atoms, made self-consistent at the one k-point (¼, ¼, ¼). Each run begins with a rough one in PBEsol, which in a charged cell gives a BRMIX warning, as it starts from neutral atoms. Every run is a single point at a structure that r²SCAN relaxed in our DFT code, in a cell that a learned potential had quenched. A defect's structure is a minimum from a search about one site. It needn't be the lowest there, nor its charge the stable one. The cell has one defect for about 100 O, and a uniform background cancels any charge. Its O are matched to the perfect film's by the least movement, which also names any vacant site, and a distance from the defect is from the nearest of that site and its H. r²SCAN and LAK are meta-GGAs, and HSE06 is a screened hybrid. A quadrupole coupling, as NMR sees it, is C_Q = eQV_zz/h, where V_zz is the largest principal value in size of the electric field gradient at the nucleus, with the atoms at rest and no spin. η is that tensor's asymmetry, from 0 to 1, and near 1 the sign of C_Q means little. Q is 2.85783 for ²H, −25.58 for ¹⁷O, 772 for ¹¹⁵In, 107 for ⁷¹Ga and 122 for ⁶⁷Zn, in mb (Pyykkö, Mol. Phys. 116, 1328, 2018), the last good to 8%. The cores are frozen, so their polarisation is left out. The atoms described are any H, any hydroxyl's O, the nearest metal to any H on metal and, where electrons are trapped, the nearby metal or pair of metals whose spheres gain most s electrons in r²SCAN. Beside an H, those must also match the metals that hold the electrons in our DFT code. If that leaves no O or no metal, the most changed one is added, which is that within 4 Å whose 1s level the defect moves most, up or down. In, Ga and Zn count as bonded to O within 2.65, 2.35 and 2.5 Å, and to H within 2.45, 2.2 and 2.25, and H to O within 1.3.", "film's_making": "The film is modelled by 7 cubic, periodic and stoichiometric cells of 162 atoms, with no surface and no hydrogen of their own. A learned potential cooled each from a melt, at 10 K/ps from 1,900 to 700 K, at no pressure. 1 more of this film's cells was dropped for beginning to crystallise. r²SCAN relaxed the cells to zero pressure, though a cube keeps a shear stress of about 1 GPa, and aged them: it put a vacancy (neutral, and +2) or a proton at each O, or a hydride beside each metal atom, relaxed, undid that and relaxed again, and kept any form that was over 0.04 eV lower with no O–O or metal–metal bond. A wider search can still find lower ones. A sputtered or ALD film isn't made so, and its structure may differ.", "known_errors": "Against PySCF's r²SCAN with all electrons in 11 small molecules, the gradients at In, Ga and Zn were on average 10 to 12% too small with the usual potentials, and 2 to 4% with semicore ones, which free the next s and p shells. With either they were about 4% too small at O, and 3% too large at H. In four cells of amorphous InGaZnO₄, semicore potentials raised In's by 10%, Ga's by 9% and Zn's by 4%. No value here is corrected for that. In five defects' cells with the usual potentials, a cutoff of 600 eV or four k-points moved an element's in r²SCAN by under 1% on average. No larger cell was tried, and no second code has repeated a film.", "lab_check": "Against seven measured couplings of Zn, Ga and O in crystalline oxides and hydroxides, r²SCAN's median miss was 20%, which misses our bar of 15%, LAK's 20% and HSE06's 18%. r²SCAN's were 20 to 26% too small at three Ga, 43% at the one Zn, and up to 17% too large at three O. With semicore potentials, which we tried afterwards, its median miss was 18%. We found none at In or H, or in a film.", "series": "Quadrupole couplings: added H atoms in amorphous In–Ga–Zn oxide (In:Ga:Zn = 5:1:6)", "cell": {"name": "cell 7, site 121", "atoms_with_no_defect": "In30 Ga6 Zn36 O90", "side_Å": 12.73, "film's_density_g/cm³": 6.14}, "charge": "−1", "hydrogen_is": "H on metal", "atoms_within_4_Å_of_the_defect_or_described_below,_by_their_numbers_in_this_cell,_xyz_in_Å": "H 162: 0.00 0.00 0.00; Zn 66: -0.58 0.30 1.46; Zn 63: 1.22 0.99 -0.71; O 159: -1.88 -1.40 1.26; O 137: 0.73 -0.38 -2.57; O 116: 2.79 0.03 -0.05; O 83: 0.94 2.68 0.28; In 17: -1.16 -1.35 -2.53; O 79: -1.57 1.96 1.84; O 121: -1.46 2.39 -1.48; O 80: -0.54 -2.84 -1.33; O 132: 1.18 -2.45 1.78; In 15: -0.70 -3.20 0.76; O 118: -0.17 -0.15 3.36; Zn 44: 2.75 -1.82 0.82; In 9: -0.99 3.39 0.38; Zn 69: 2.68 -1.05 -2.11; O 136: 1.53 2.37 -2.28; Ga 34: -3.43 -1.23 0.20; O 157: -3.65 0.54 -0.09; Zn 65: 1.60 -0.97 3.33; Ga 32: -0.25 2.59 -2.84; O 127: 2.64 -2.63 -1.05; Zn 60: -1.64 -1.52 3.25; O 113: -2.43 0.19 -3.13; Zn 64: -3.37 1.38 1.63", "about_this_form": ["This form came from a search for H on metal, which usually isn't the lowest at this charge: in r²SCAN a hydroxyl beside a metal–metal bond is often lower.", "The film doesn't go back once this defect is undone, so its changes include a lasting rearrangement."], "nuclei": [{"nucleus": "²H of atom 162", "is": "an H on metal", "neighbours_(and_how_many_O_each_metal_has)": "Zn at 1.60 Å (3 O), Zn at 1.72 Å (4 O); nearest O at 2.66 and 2.70 Å", "C_Q_MHz": {"r²SCAN": 0.068, "LAK": 0.07, "HSE06": 0.07}, "η": {"r²SCAN": 0.46, "LAK": 0.46, "HSE06": 0.47}}, {"nucleus": "¹⁷O of atom 159", "is": "the most changed O within 4 Å", "neighbours_(and_how_many_O_each_metal_has)": "Ga at 1.89 Å (4 O), Zn at 2.01 Å (4 O), Zn at 2.15 Å (3 O), In at 2.21 Å (6 O)", "from_the_defect_Å": 2.66, "in_the_perfect_film": "Ga at 1.85 Å (4 O), Zn at 1.94 Å (4 O), In at 2.14 Å (6 O)", "moved_from_there_Å": 0.12, "in_the_perfect_film_in_r²SCAN": {"C_Q_MHz": 4.41, "η": 0.48}, "C_Q_MHz": {"r²SCAN": 2.88, "LAK": -2.72, "HSE06": 3.03}, "η": {"r²SCAN": 0.97, "LAK": 1.0, "HSE06": 0.91}}, {"nucleus": "⁶⁷Zn of atom 66", "is": "the nearest metal to an H on metal", "neighbours": "O at 1.97, 2.00 and 2.15 Å; H at 1.60 Å; nearest metal Zn at 2.77 Å", "from_the_defect_Å": 1.6, "in_the_perfect_film": "O at 1.91, 1.93, 2.09 and 2.12 Å; nearest metal Zn at 2.80 Å", "moved_from_there_Å": 1.33, "in_the_perfect_film_in_r²SCAN": {"C_Q_MHz": 42.2, "η": 0.74}, "C_Q_MHz": {"r²SCAN": 25.9, "LAK": 26.5, "HSE06": -26.8}, "η": {"r²SCAN": 0.97, "LAK": 0.97, "HSE06": 0.99}}], "other_atoms_within_4_Å": {"columns": "the atom (and its neighbours), its distance from the defect in Å, C_Q in MHz in the perfect film in r²SCAN, the same here in r²SCAN, LAK and HSE06, and η here in r²SCAN", "rows": ["Zn 63 (4 O and 1 H, was 4 O) 1.72 29.4 -13.3 -13.4 -13.5 0.64", "O 137 (In2Zn2) 2.70 4.82 4.59 4.34 4.81 0.58", "O 116 (InZn3) 2.79 3.77 3.96 3.71 4.13 0.59", "O 83 (InZn3) 2.85 3.13 -2.45 -2.33 -2.60 0.26", "In 17 (5 O) 3.09 -395 402 398 423 0.77", "O 79 (InZn3) 3.11 3.18 -1.01 -1.00 -1.13 0.73", "O 121 (In2Ga) 3.17 5.66 5.56 5.14 5.81 0.40", "O 80 (In2Zn) 3.18 4.50 4.33 4.00 4.56 0.63", "O 132 (In2Zn2) 3.25 2.70 2.70 2.51 2.92 0.35", "In 15 (6 O) 3.36 220 -188 -186 -199 0.79", "O 118 (Zn4) 3.37 -2.07 2.86 2.76 2.95 0.41", "Zn 44 (5 O) 3.40 11.3 -9.3 -9.5 -9.5 0.74", "In 9 (5 O) 3.55 -274 -210 -208 -220 0.38", "Zn 69 (5 O) 3.57 -29.6 -23.9 -24.3 -24.9 0.36", "O 136 (GaZn3) 3.63 2.57 -2.77 -2.70 -2.88 0.39", "Ga 34 (4 O) 3.65 -6.3 -9.3 -9.3 -9.8 0.55", "O 157 (InGaZn) 3.69 4.19 4.27 3.91 4.52 0.70", "Zn 65 (4 O) 3.81 -23.1 -27.2 -27.5 -28.5 0.58", "Ga 32 (4 O) 3.85 -16.3 -14.0 -13.9 -14.5 0.90", "O 127 (Zn4) 3.87 1.70 1.51 1.42 1.56 0.25", "Zn 60 (4 O) 3.95 25.0 -22.4 -22.8 -23.4 0.88", "O 113 (In3Zn) 3.97 3.93 3.68 3.52 3.76 0.60", "Zn 64 (4 O) 3.99 20.6 -15.1 -15.3 -15.6 0.99"]}, "run_times": ["r²SCAN ground state, with core levels and field gradients, in VASP, 2 runs (162 to 163 atoms): 378 to 623 s each on 16 vCPUs (AMD EPYC, Intel Xeon).", "LAK ground state, with core levels and field gradients, in VASP (163 atoms): 560 s on 16 vCPUs (Intel Xeon).", "HSE06 ground state, with core levels and field gradients, in VASP (163 atoms): 3,152 s on 16 vCPUs (AMD EPYC)."]}